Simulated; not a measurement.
{"formula": "CdSbP", "space_group": "C2", "property": "point defect", "of": {"defect": "S on P's site"}, "method": {"name": "r²SCAN+rVV10 supercell at one k-point, searched from several starting structures in PBEsol, corrected for its size, and set against HSE06's band edges", "program": "VASP 6.6.1, with our DFT code for the band edges and the permittivity, and pydefect 0.10.1 for the correction"}, "notes": ["Charges from +1 to −1 were calculated, in a supercell of 48 atoms whose images lie 11.5 Å apart. There, at one mean-value k-point, away from Γ, VASP relaxed eleven defect structures with PBEsol, and then, with r²SCAN+rVV10, the best at each charge that the defect held. A relaxation stops, often at its first step in the second functional, once it is predicted to gain under 4 meV more in the first or 8 meV in the second, and that gain is counted. One that runs out of steps may have up to 50 meV left. The size correction (after Kumagai and Oba) uses a static permittivity of 19 to 24 by axis.", "Only the nearest neighbours are listed, so longer bonds may be left out."], "caution": "Some of these results are doubtful; see the notes after them.", "structure": {"cell": {"a": 4.75, "b": 11.494, "c": 6.212, "beta": 111.72}, "sites": [["Cd", "2a", 0, 0, 0], ["Cd", "2b", 0, 0.3053, 0.5], ["Sb", "4c", 0.0273, 0.6653, 0.7815], ["P", "4c", 0.1934, 0.358, 0.1681]], "relaxed_in": "r²SCAN+rVV10", "starting_structure": "a calculated one from the Alexandria database"}, "values": {"host_band_gap_eV": 0.71, "stable_charges": [1, 0], "transition_levels": [{"charges": "+1/0", "above_valence_band_eV": 0.7, "below_conduction_band_eV": 0.01, "kind": "shallow donor"}], "formation_energy_with_fermi_level_at_valence_band_top_eV": {"+1": 0.68, "0": 1.39, "-1": 2.44}, "formation_energy_with_fermi_level_in_mid_gap_eV": 1.04, "growth_for_these_energies": {"favours_the_defect": "most", "chemical_potentials_from_elements_at_0_K_eV": {"S": -1.41, "P": -0.18}, "in_equilibrium_with": ["the phases into which the crystal would decompose, in its place", "elemental Sb", "solid CdP₂ from the Materials Project", "solid CdSb from the Materials Project", "solid CdS from the Materials Project"]}}, "ground_state": {"method": "r²SCAN+rVV10", "program": "our DFT code", "energy_above_hull_meV_per_atom": 64, "magnetic_order": "none"}, "repeats": [{"of": "the study of a defect", "report": ["With r²SCAN+rVV10, our DFT code recomputed the charge states that are stable or nearly so, on VASP's structures, with its own PAW files and elemental energies. The conditions of growth, the permittivity and HSE06's shift of the band edges weren't recomputed. Our DFT code's orbitals weren't examined, so VASP's runs decide which states count, and which of them move with a band edge. VASP's values are in brackets. Counting from the valence-band top, it has (+1/0) shallow, under 0.01 eV from the conduction-band bottom by a hydrogen-like model (shallow, under 0.01 eV from the conduction-band bottom by a hydrogen-like model). The defect's formation energy in mid-gap is 1.00 eV (1.04 eV). A shallow level comes from our DFT code's own mass, but the search for a deeper state wasn't repeated.", "VASP finds no acceptor level, and the states that our DFT code repeated give none. A shallow level is a hydrogen-like estimate from our DFT code's own mass, and the search for a deeper state wasn't repeated."], "run_times": {"this_calculation": ["Our DFT code, r²SCAN+rVV10 single point, 2 runs (48 atoms, 1 k-point): 39 s (charged cell) and 41 s on 4 vCPUs (Intel Xeon).", "pydefect, finite-size charge corrections: 2 s on 4 vCPUs (AMD EPYC).", "Our DFT code, r²SCAN+rVV10 single point with band energies, 2 runs (6 atoms, 180 k-points): 20 s (bands at 4 k-points) and 20 s (bands at 26 k-points) on 4 vCPUs (Intel Xeon).", "Together these used 8.1 vCPU-minutes."]}}], "notes_on_the_results": {"notes": ["Aligned by the mean electrostatic potential, HSE06's valence-band top lies 0.14 eV below r²SCAN+rVV10's, and its conduction-band bottom 0.13 eV above r²SCAN+rVV10's, whose gap is 0.45 eV with the supercell's settings. These values leave out spin–orbit coupling, which hardly changes the ground state's gap. Unless it is said below, a deep level stays put while those edges move, so its depth changes by that edge's shift.", "The level (+1/0) is shallow: no deeper state of its electron was found by a search that began in PBEsol, and a hydrogen-like model with a calculated band mass of 0.24 free-electron masses binds it by under 0.01 eV. No negative state was found to be stable in the gap (though the crossing (+1/−1) lies only 0.17 eV inside the conduction band).", "At a charge of +1, it has 1 P at 2.16 Å and 1 Sb at 2.56 Å, where P had 1 P at 2.21 Å, 1 Sb at 2.54 Å and 2 Cd at 2.62 to 2.65 Å (of which 2 Cd are now 2.88 Å away).", "At a charge of −1 it or the atoms near it can rearrange, but the best such structure that was found misses being stable by 0.34 eV where it comes nearest: it has 1 Sb at 2.50 Å and 2 Cd at 2.57 to 2.66 Å, where P had 1 P at 2.21 Å, 1 Sb at 2.54 Å and 2 Cd at 2.62 to 2.65 Å (of which 1 P is now 3.58 Å away), and lies 0.5 Å off the site, and one P atom has moved 0.9 Å away from the defect's site.", "These energies put the crystal 64 meV per atom above its competing phases of other formulas, so it is taken as level with them, which narrows the chemical potentials' range or fixes them.", "No growth is in equilibrium with so unstable a crystal. Its own atoms' chemical potentials are on average 0.06 eV higher than those that are used, and one element's may be many times that, which would shift the formation energies, but not the levels.", "The remaining notes are on the crystal's structure and ground state.", "In r²SCAN+rVV10, a gap as narrow as this crystal's is often half the real one, or less."], "on_the_method": {"known_error": "Twenty donors' levels were 0.15 eV from measured ones on average, but the seven deeper than 0.1 eV were 0.4 off and the worst 1.4; formation energies were 0.5 eV off for Schottky and Frenkel pairs, nearly all in halides, and a like calculation of neutral oxygen vacancies was 0.8 eV off."}}, "run_times": {"this_property": ["Our DFT code, r²SCAN single point, 2 runs (6 atoms): 9 s (60 k-points) and 45 s (240 k-points) on 4 vCPUs.", "Our DFT code, r²SCAN single point with band energies, 4 runs (6 atoms, 160 k-points): from 8 s (bands at 20 k-points) to 34 s (bands at 244 k-points) on 4 vCPUs (Intel Xeon), summing to 75 s.", "Our DFT code, HSE06 single point with band energies (6 atoms, 108 k-points, bands at 7 k-points): 2.8 min on 16 vCPUs (Intel Xeon).", "Our DFT code, r²SCAN single point with band energies (6 atoms, 180 k-points, bands at 4 k-points): 12 s on 4 vCPUs (Intel Xeon).", "Our DFT code, r²SCAN DFPT Γ-point phonons, permittivity and Born charges with their ground state (6 atoms, 160 k-points, 1,089-point k-mesh for the density and further k-points of its own for the field's response): 6.4 min on 16 vCPUs (Intel Xeon).", "pydefect, finite-size charge corrections, 10 runs: 1 to 2 s each on 4 vCPUs, summing to 19 s.", "Its runs, timed or not, include those on the perfect crystal, and any on an element, but not those behind its hull of competing phases."]}}